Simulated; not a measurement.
{"formula": "Rh2FeSb", "space_group": "I4/mmm", "property": "surface energy and work function", "of": {"face": "(1 0 1)", "terminations": ["Sb, with Rh at 0.88 Å beneath it as cut", "Rh, with Fe at 0.88 Å beneath it as cut"]}, "method": {"name": "r²SCAN on a slab", "program": "dft", "known_error": "In our r²SCAN tests on four faces of Fe and Ni, work functions were 0.25 to 1.0 eV too low, and Fe's mean surface energy matched measurement; other magnets' are untested."}, "notes": ["The slab was started in the crystal's magnetic order, and no other was tried at the face.", "The surface stress is rough: in our test on one face of a metal, it went from 0.8 to 1.9 N/m with the mesh and the thickness.", "The moments are sizes, for each element's outermost atoms, however deep those lie. Each is within a sphere whose radius is about 0.4 of its atom's shortest bond, so a change in that bond at the face changes the value by that alone.", "The cut breaks 23.7 Rh–Sb (2.72 Å), 11.9 Fe–Sb (2.85 Å), 11.9 Rh–Fe (2.72 Å) and 11.9 Rh–Rh (2.85 Å) bonds per nm², for the two new faces together.", "The slab's two sides differ, so its energy and stress are their means, and any pair of numbers is in the order of the terminations.", "The slab is bare and stoichiometric. A learned potential (PET-OMat) chose its cut and starting positions, from which r²SCAN relaxed it, with its middle held. A reconstruction may have been missed, and no other thickness was tried.", "The values leave out spin–orbit coupling.", "The remaining notes are on the crystal's structure and ground state.", "r²SCAN puts the magnetic metals Cr, Fe and Co too low in energy beside many of their compounds, so one that has been made can seem unstable, most of all where that element is among its competing phases.", "r²SCAN can give a metal moments that are too large, or that the real one lacks, and can choose the wrong order."], "structure": {"cell": {"a": 4.029, "c": 7.327}, "sites": [["Rh", "4d", 0, 0.5, 0.25], ["Fe", "2a", 0, 0, 0], ["Sb", "2b", 0, 0, 0.5]], "relaxed_in": "r²SCAN", "starting_structure": "a calculated one from the Materials Cloud three-dimensional crystals database, as copied in the data set Massive Atomic Diversity", "slab": {"atoms": 12, "thickness_A": 10.6, "surface_cell": {"a": 4.03, "b": 4.64, "gamma": 115.7}}}, "values": {"mean_surface_energy_J_per_m2": 1.55, "work_function_eV": [4.65, 4.44], "mean_tensile_surface_stress_averaged_over_directions_N_per_m": 3.1, "outer_atoms_move_out_from_slab_middle_A": [{"Sb": 0.04}, {"Rh": -0.2}], "moment_within_spheres_of_topmost_atoms_μB": [{"Fe": 3.36}, {"Fe": 3.49}], "their_moment_within_spheres_in_the_crystal_μB": [{"Fe": 3.21}, {"Fe": 3.21}]}, "ground_state": {"method": "r²SCAN", "program": "dft", "energy_above_hull_meV_per_atom": 115, "magnetic_order": "ferromagnetic"}, "notes_on_the_results": {"notes": ["Another cut of this face gives 1.47 J/m²."]}, "run_times": {"this_property": ["The learned potential PET-OMat, first guess at the structure, which DFT may not use (4 atoms): 9 s on 4 vCPUs (AMD EPYC).", "The learned potential PET-OMat, screening and relaxations of candidate slabs, 3 runs (at most 96 atoms): from 28 s (1 face) to 86 s (13 faces) on 16 vCPUs (AMD EPYC), summing to 2.4 min.", "r²SCAN relaxation in a fixed cell (20 atoms, 56 k-points, spin-polarised, cell with vacuum, 5 steps): 40 s on 16 vCPUs (AMD EPYC).", "r²SCAN single point (20 atoms, 120 k-points, spin-polarised, cell with vacuum): 3.5 min on 16 vCPUs (Intel Xeon).", "r²SCAN single point (4 atoms, 3,480 k-points, spin-polarised): 63 s on 4 vCPUs (AMD EPYC 9R45).", "r²SCAN relaxation in a fixed cell, 4 runs (spin-polarised, cell with vacuum): from 52 s (24 atoms, 49 k-points, 5 steps) to 2.5 min (24 atoms, 40 k-points, 6 steps) on 16 vCPUs (AMD EPYC), summing to 5.7 min.", "r²SCAN single point, 7 runs (spin-polarised): from 44 s (8 atoms, 1,862 k-points) to 1.7 min (24 atoms, 100 k-points, cell with vacuum) on 16 vCPUs (AMD EPYC), summing to 7.9 min.", "r²SCAN single point (4 atoms, 3,724 k-points, spin-polarised): 1.9 min on 4 vCPUs (AMD EPYC).", "Together these used 5.6 vCPU-hours.", "These runs were for 5 cuts of its faces together."]}}